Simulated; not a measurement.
{"formula": "MgFeSi4O10", "space_group": "P4/ncc", "property": "relaxed structure and formation energy", "method": {"name": "r²SCAN+U (U = 2.5 eV on Fe)", "program": "dft", "known_error": "On oxides and halides with a U in our tests, it missed measured formation enthalpies by 0.03 eV per atom and volumes by 1% on average. Its competing phases and elements may have used any of our builds. Put on one zero, their energies agreed within 0.13 meV per atom in nine of ten, but about one magnetic run in fifty ended in another state."}, "notes": ["A learned potential took the relaxation's first steps, and DFT finished it. No distortion of lower symmetry was looked for, except any that an order of spins or orbitals brings, so the crystal may be unstable against one.", "The hull is built from a list of measured and predicted phases of these elements, in the same method. Most of those were relaxed by a learned potential and then loosely by DFT, which in a few left the potential's cell as it was.", "The energies of the metals with a U, and of O₂, F₂ and Cl₂, each have a shift that is fitted to measured formation enthalpies.", "A label such as O1 counts that element's sites, in the structure's order.", "The formation energy is relative to hcp Mg, Fe's fitted energy, diamond Si and O₂'s fitted energy.", "In our tests on oxides, the gap in r²SCAN with a U missed measured ones by 0.5 eV on average, and was about as often too wide as too narrow.", "r²SCAN+U can choose the wrong magnetic order, or give one to a crystal that really has none."], "caution": "Some of these results are doubtful; see the notes after them.", "structure": {"origin_choice": 2, "cell": {"a": 7.238, "c": 14.751}, "sites": [["Mg", "4b", 0.75, 0.25, 0], ["Fe", "4c", 0.25, 0.25, 0.0675], ["Si", "16g", 0.0107, 0.5895, 0.1446], ["O", "8f", 0.5591, 0.4409, 0.25], ["O", "16g", 0.0004, 0.1902, 0.8753], ["O", "16g", 0.0184, 0.6647, 0.4252]], "relaxed_in": "r²SCAN+U (U = 2.5 eV on Fe)", "before_relaxation": {"source": "a calculated one from the Materials Project", "space_group": "P4/ncc", "origin_choice": 2, "cell": {"a": 7.333, "c": 14.906}, "sites": [["Mg", "4b", 0.75, 0.25, 0], ["Fe", "4c", 0.25, 0.25, 0.0688], ["Si", "16g", 0.0084, 0.5877, 0.1449], ["O", "8f", 0.5542, 0.4458, 0.25], ["O", "16g", 0.0008, 0.1923, 0.8752], ["O", "16g", 0.0178, 0.6632, 0.4246]]}}, "values": {"formation_energy_eV_per_atom": -2.879, "energy_above_hull_meV_per_atom": 60, "band_gap_eV": 3.73, "gap_is_direct": true, "least_direct_gap_eV": 3.73, "density_g_per_cm3": 3.03, "volume_Å3_per_atom": 12.08, "magnetic_order": "ferromagnetic", "kind_of_order_is_decided_in_this_method": false, "net_moment_μB_per_formula_unit": 4.0, "dimensions_of_bonding": 3, "is_polar": false, "nearest_neighbours_Å": {"Si–O": 1.6, "Fe–O": 2.04, "Mg–O": 2.1}, "neighbours": {"Mg": "8 O (4 at 2.10 and 4 at 2.62 Å)", "Fe": "4 O at 2.04 Å [FeO₄ square]", "Si": "4 O (1 at 1.60, 1 at 1.61 and 2 at 1.62 Å) [SiO₄ tetrahedron, angles 104 to 115°]", "O1": "2 Si at 1.61 Å (173° apart)", "O2": "2 Si at 1.62 Å (150° apart) and 1 Mg at 2.62 Å", "O3": "1 Si at 1.60 Å, 1 Fe at 2.04 Å and 1 Mg at 2.10 Å"}, "shortest_distances_of_other_pairs_Å": {"Mg–Si": 2.98, "Si–Si": 3.13, "Fe–Si": 3.21, "Mg–Fe": 3.75}, "lowest_mixture_of_other_formulas": [{"formula": "MgFeSi2O6", "space_group": "Pbca", "share_of_atoms": 0.625, "formation_energy_eV_per_atom": -2.829, "structure_is_from": "the Materials Project"}, {"formula": "SiO2", "space_group": "P3_221", "share_of_atoms": 0.375, "formation_energy_eV_per_atom": -3.12, "structure_is_from": "the Materials Project"}], "energy_above_that_mixture_meV_per_atom": 60}, "notes_on_the_results": {"notes": ["The lowest orders that were compared lie within 1 meV per magnetic atom of each other, so in this method the crystal would order only below about 10 K, if at all, unless other pairs of spins couple more strongly.", "Through its 8 O, Mg shares edges with 4 Si, and corners with 4 Fe and 4 Si. Through its 4 O, Fe shares corners with 4 Mg and 4 Si. Through its 4 O, Si shares an edge with 1 Mg, and corners with 1 Mg, 1 Fe and 3 Si (Si–O–Si 150 to 173°).", "No other structure of this formula was found to lie lower.", "The magnetic order is undecided, since the lowest states are too close to rank with confidence.", "Occupations of the d shells' natural orbitals, out of 1 for each spin, with U = 2.5 eV on Fe: Fe, majority 1.00 × 3, 0.99, 0.97 and minority 0.93, 0.15, 0.05, 0.02 × 2.", "The electrons with a U may settle in several states, and this is the lowest that a search found in this cell.", "The band gap is direct, at Γ. Both edges of the gap belong to the minority spin."]}, "run_times": {"relaxation_and_ground_state": ["The learned potential PET-OMat, first guess at the structure, which DFT may not use (64 atoms): 12 s on 4 vCPUs (AMD EPYC).", "r²SCAN+U single point, 19 runs (spin-polarised): from 9 s (64 atoms, 18 k-points, light settings) to 55 s (64 atoms, 75 k-points) on 16 vCPUs, summing to 6.7 min.", "r²SCAN+U single point, 3 runs (64 atoms, light settings): from 19 s (16 k-points) to 31 s (8 k-points, spin-polarised) on 4 vCPUs (Intel Xeon), summing to 74 s.", "r²SCAN+U search for the lowest filling of the orbitals, 2 runs (64 atoms, 4 k-points, spin-polarised, light settings): 98 s to 2.4 min each on 16 vCPUs.", "r²SCAN+U search for the lowest filling of the orbitals (64 atoms, 4 k-points, spin-polarised, light settings): 42 s on 4 vCPUs (Intel Xeon).", "r²SCAN+U relaxation, 2 runs (64 atoms, 16 k-points, spin-polarised, 6 steps): 28 to 41 s each on 16 vCPUs (AMD EPYC).", "r²SCAN+U single point (64 atoms, 16 k-points, spin-polarised): 29 s on 16 vCPUs (AMD EPYC).", "r²SCAN+U single point with band energies, 2 runs (64 atoms, 75 k-points, spin-polarised): 17 s (bands at 3 k-points) and 27 s (bands at 15 k-points) on 16 vCPUs (AMD EPYC).", "Together these used 3.6 vCPU-hours."]}}